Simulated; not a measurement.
{"formula": "Gd3CoAlS7", "space_group": "P6_3", "property": "relaxed structure and formation energy", "method": {"name": "r²SCAN", "program": "dft", "known_error": "On compounds other than oxides and halides in our tests, it missed measured formation enthalpies by 0.06 eV per atom and volumes by 1.6% on average. Its competing phases and elements may have used one too. Put on one zero, their energies agreed within 0.13 meV per atom in nine of ten, but about one magnetic run in fifty ended in another state."}, "notes": ["A learned potential took the relaxation's first steps, and DFT finished it. No distortion of lower symmetry was looked for, except any that an order of spins or orbitals brings, so the crystal may be unstable against one.", "The hull is built from a list of measured and predicted phases of these elements, in the same method. Most of those were relaxed by a learned potential and then loosely by DFT, which in a few left the potential's cell as it was.", "In our tests the cohesive energies of 22 transition metals missed by 0.4 eV per atom on average, and a compound carries its elements' errors in proportion.", "A label such as S1 counts that element's sites, in the structure's order.", "Our list of phases has no other structure of this formula, so none was compared.", "r²SCAN can choose the wrong magnetic order, or give one to a crystal that really has none."], "caution": "Some of these results are doubtful; see the notes after them.", "values": {"formation_energy_eV_per_atom": -1.817, "energy_above_hull_meV_per_atom": 21, "cohesive_energy_eV_per_atom": 5.24, "band_gap_eV": 0.65, "gap_is_direct": false, "least_direct_gap_eV": 0.99, "density_g_per_cm3": 5.2, "volume_Å3_per_atom": 20.83, "magnetic_order": "ferrimagnetic", "kind_of_order_is_decided_in_this_method": false, "net_moment_μB_per_formula_unit": 10.0, "dimensions_of_bonding": 3, "is_polar": true, "nearest_neighbours_Å": {"Al–S": 2.23, "Co–S": 2.44, "Gd–S": 2.78}, "neighbours": {"Gd": "7 S at 2.78 to 3.02 Å [2 more S at 3.82 to 3.90 Å]", "Co": "6 S (3 at 2.44 and 3 at 2.55 Å) [CoS₆ octahedron, angles 84 to 94°]", "Al": "4 S (1 at 2.23 and 3 at 2.24 Å) [AlS₄ tetrahedron, angles 104 to 115°]", "S1": "1 Al at 2.23 Å and 3 Gd at 2.78 Å", "S2": "1 Al at 2.24 Å and 3 Gd (1 at 2.79, 1 at 2.86 and 1 at 3.02 Å)", "S3": "2 Co at 2.44 and 2.55 Å and 3 Gd (1 at 2.79, 1 at 2.81 and 1 at 2.87 Å)"}, "shortest_distances_of_other_pairs_Å": {"Co–Co": 3.08, "Gd–Co": 3.36, "Gd–Al": 3.58}, "lowest_mixture_of_other_formulas": [{"formula": "Gd3AlS6", "space_group": "Cmc2_1", "share_of_atoms": 0.833, "formation_energy_eV_per_atom": -2.103, "structure_is_by_analogy": true}, {"formula": "CoS", "space_group": "F-43m", "share_of_atoms": 0.167, "formation_energy_eV_per_atom": -0.51, "structure_is_from": "our own calculations"}], "energy_above_that_mixture_meV_per_atom": 21}, "structure": {"cell": {"a": 9.683, "c": 6.156}, "sites": [["Gd", "6c", 0.154, 0.377, 0], ["Co", "2a", 0, 0, 0.3243], ["Al", "2b", "1/3", "2/3", 0.4249], ["S", "2b", "1/3", "2/3", 0.7867], ["S", "6c", 0.0919, 0.5698, 0.2732], ["S", "6c", 0.0998, 0.2334, 0.5886]], "relaxed_in": "r²SCAN", "before_relaxation": {"source": "a calculated one from the Open Quantum Materials Database", "space_group": "P6_3", "cell": {"a": 9.546, "c": 6.191}, "sites": [["Gd", "6c", 0.1624, 0.3756, 0], ["Co", "2a", 0, 0, 0.343], ["Al", "2b", "1/3", "2/3", 0.4231], ["S", "2b", "1/3", "2/3", 0.7841], ["S", "6c", 0.0862, 0.5616, 0.2757], ["S", "6c", 0.0984, 0.2224, 0.5965]]}}, "notes_on_the_results": {"notes": ["Through its 7 S, Gd shares a face with 1 Co, edges with 4 Gd, 1 Co and 1 Al, and corners with 6 Gd, 1 Co and 2 Al. Through its 6 S, Co shares faces with 3 Gd and 2 Co, edges with 3 Gd, and corners with 3 Gd. Through its 4 S, Al shares edges with 3 Gd, and corners with 6 Gd.", "The formation energy is relative to ferromagnetic hcp Gd, ferromagnetic fcc Co (lower in r²SCAN than its usual form), fcc Al and orthorhombic S₈.", "The magnetic order is undecided, since the lowest states are too close to rank with confidence.", "In its magnetic order, a distortion shifts atoms by up to 0.02 Å, which is averaged out in the structure that is given.", "The band gap runs from the top of the valence bands at M in the majority spin to the bottom of the conduction bands at M in the other. The least direct gap within one spin lies at a point near k = (0.3, 0.14, 0.25). Here k is in the reciprocal axes of the conventional cell.", "Without a U, the gap in r²SCAN of a compound with moments on an open d shell can be several times too narrow."]}, "run_times": {"relaxation_and_ground_state": ["The learned potential PET-OMat, first guess at the structure, which DFT may not use (24 atoms): 10 s on 4 vCPUs (AMD EPYC).", "r²SCAN single point (24 atoms, 36 k-points, spin-polarised): 2.2 min on 4 vCPUs (Intel Xeon).", "r²SCAN single point, 57 runs (spin-polarised): from 22 s (24 atoms, 112 k-points, light settings) to 8.0 min (24 atoms, 288 k-points) on 16 vCPUs (AMD EPYC), summing to 98 min.", "r²SCAN single point (48 atoms, 144 k-points, spin-polarised): 6.2 min on 32 vCPUs (AMD EPYC).", "r²SCAN relaxation, 10 runs (spin-polarised): from 52 s (24 atoms, 45 k-points, 7 steps) to 11 min (24 atoms, 288 k-points, 5 steps) on 16 vCPUs (AMD EPYC), summing to 30 min.", "r²SCAN single point with band energies, 3 runs (24 atoms, 288 k-points, spin-polarised): from 3.2 min (bands at 15 k-points) to 4.8 min (bands at 102 k-points) on 16 vCPUs (AMD EPYC), summing to 12 min.", "Together these used 41 vCPU-hours."]}}